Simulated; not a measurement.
{"formula": "InSb4F13", "space_group": "I-4", "property": "relaxed structure and formation energy", "method": {"name": "r²SCAN", "program": "our DFT code", "known_error": "On oxides and halides in our tests, it missed measured formation enthalpies by 0.07 eV per atom and volumes by 1% on average. Its competing phases and elements may have used any of our builds. Put on one zero, their energies agreed within 0.13 meV per atom in nine of ten, but about one magnetic run in fifty ended in another state."}, "notes": ["A learned potential took the relaxation's first steps, and DFT finished it. No distortion of lower symmetry was looked for, except any that an order of spins or orbitals brings, so the crystal may be unstable against one.", "The values with spin–orbit coupling rest on a further run, with no atom moved. All the others leave it out. In our tests on six compounds, our DFT code and VASP differed by 0.01 eV per atom on average in the coupling's effect on the formation energy.", "The hull is built from a list of measured and predicted phases of these elements, in the same method. Most of those were relaxed by a learned potential and then loosely by DFT, which in a few left the potential's cell as it was.", "A label such as F1 counts that element's sites, in the structure's order.", "Our list of phases has no other structure of this formula, so none was compared.", "The gap of a halide in r²SCAN is typically 25 to 35% too narrow, by our tests."], "structure": {"cell": {"a": 9.563, "c": 6.526}, "sites": [["In", "2a", 0, 0, 0], ["Sb", "8g", 0.0228, 0.2999, 0.4968], ["F", "2c", 0, 0.5, 0.25], ["F", "8g", 0.0715, 0.8494, 0.6578], ["F", "8g", 0.082, 0.3686, 0.9022], ["F", "8g", 0.0996, 0.7658, 0.2787]], "relaxed_in": "r²SCAN", "before_relaxation": {"source": "a guess, made by putting other elements into another crystal's structure, and relaxing or resizing it with learned potentials", "space_group": "I-4", "cell": {"a": 9.55, "c": 6.489}, "sites": [["In", "2a", 0, 0, 0], ["Sb", "8g", 0.0239, 0.3001, 0.4967], ["F", "2c", 0, 0.5, 0.25], ["F", "8g", 0.0728, 0.8494, 0.6592], ["F", "8g", 0.0815, 0.3679, 0.9031], ["F", "8g", 0.0998, 0.7664, 0.2772]]}}, "values": {"formation_energy_eV_per_atom": -2.417, "energy_above_hull_meV_per_atom": 44, "cohesive_energy_eV_per_atom": 3.75, "band_gap_eV": 4.26, "gap_is_direct": false, "least_direct_gap_eV": 4.42, "density_g_per_cm3": 4.72, "volume_Å3_per_atom": 16.58, "magnetic_order": "none", "formation_energy_with_spin_orbit_eV_per_atom": -2.406, "band_gap_with_spin_orbit_eV": 4.22, "least_direct_gap_with_spin_orbit_eV": 4.37, "dimensions_of_bonding": 3, "is_polar": false, "nearest_neighbours_Å": {"Sb–F": 1.95, "In–F": 2.74}, "neighbours": {"In": "8 F (4 at 2.74 and 4 at 3.04 Å)", "Sb": "6 F (3 at 1.95 to 1.99 and 3 at 2.51 to 2.78 Å) [SbF₃ trigonal pyramid; 1 more F at 2.96 Å]", "F1": "4 Sb at 2.51 Å", "F2": "2 Sb at 1.99 and 2.70 Å and 1 In at 2.74 Å", "F3": "2 Sb at 1.97 and 2.78 Å (128° apart)", "F4": "1 Sb at 1.95 Å and 1 In at 3.04 Å (Sb–F–In 119°)"}, "shortest_distances_of_other_pairs_Å": {"Sb–Sb": 3.85}, "lowest_mixture_of_other_formulas": [{"formula": "SbF3", "space_group": "Ama2", "share_of_atoms": 0.741, "formation_energy_eV_per_atom": -2.482, "structure_is_from": "the Materials Project"}, {"formula": "InF3", "space_group": "R-3c", "share_of_atoms": 0.222, "formation_energy_eV_per_atom": -2.804, "structure_is_from": "the Materials Project"}, {"formula": "Sb", "share_of_atoms": 0.037}], "energy_above_that_mixture_meV_per_atom": 44}, "notes_on_the_results": {"notes": ["Through its 8 F, In shares edges with 4 Sb, and corners with 4 Sb. Through its 6 F, Sb shares an edge with 1 In, and corners with 1 In and 7 Sb (Sb–F–Sb 100 to 128°).", "The formation energy is relative to tetragonal In, rhombohedral Sb and F₂ molecules.", "The relaxed crystal is itself among the listed phases, one built by analogy with a form of TlSb₄F₁₃.", "No moments survive from a start with parallel spins.", "The band gap is indirect, from Γ to the zone-boundary point k = (1, 0, 0). The least direct gap lies at the zone-boundary point k = (1, 0, 0). Here k is in the reciprocal axes of the conventional cell."]}, "run_times": {"relaxation_and_ground_state": ["The learned potential PET-MAD, first guess at the structure, which DFT may not use (18 atoms): 15 s on 4 vCPUs (AMD EPYC).", "Our DFT code, r²SCAN single point, 2 runs (18 atoms): 11 s (3×3×3 k-mesh) and 20 s (32 k-points, spin-polarised) on 4 vCPUs (AMD EPYC).", "Our DFT code, r²SCAN relaxation (18 atoms, 32 k-points, 8 steps): 39 s on 4 vCPUs (AMD EPYC).", "Our DFT code, r²SCAN relaxation (18 atoms, 160 k-points, 2 steps): 11 s on 16 vCPUs (AMD EPYC).", "Our DFT code, r²SCAN single point with band energies (18 atoms, 32 k-points, bands at 45 k-points): 12 s on 16 vCPUs (AMD EPYC).", "Our DFT code, r²SCAN single point with band energies (18 atoms, 32 k-points, bands at 6 k-points): 15 s on 4 vCPUs (AMD EPYC).", "Our DFT code, r²SCAN+SOC single point with band energies (18 atoms, 3×3×3 k-mesh, bands at 10 k-points): 15 s on 16 vCPUs (AMD EPYC).", "Together these used 17 vCPU-minutes."]}}